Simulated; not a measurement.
{"series": "Wet etching by H₂O₂, as an oxidant, with 4 further water molecules: In(OH)₂(H₂O) bound to an element of group V", "what_changes": "the group that leaves", "about": "These values are gathered from the members' own records, and the series may have further members that aren't given here. A pair of members is compared in the methods that have both. The methods disagree on it if two put it in opposite orders, each by more than any stated margin, and it's otherwise too close to tell if one is within that margin. Signs are counted likewise. A percentage is null where the mean size is within the margin. Agreement between methods doesn't show that they're right.", "quantities": [{"quantity": "the free-energy barrier at 25 °C, in kJ/mol, as the largest rise from the separate reactants, their complex or an intermediate", "methods_and_checks": ["Each cluster is a free molecule, whose name gives the bond that breaks after a dash, or as atoms 1 and 2 of its SMILES, and one step's rate isn't a film's etch rate. The functionals' values are def2-TZVPD single points by PySCF 2.15.1, in SMD water unless another continuum is named, on B3LYP-D4's structures, which a learned potential proposed, and with B3LYP-D4's vibrations. Any CCSD(T) is Psi4 1.11's DLPNO, with MP2's correction to the basis limit and ωB97M-V's solvation. The separate reactants are the cluster alone, and the etchant with its waters, each at 1 mol/L but for water, which is pure. Every method's barrier is along the path whose top is the lowest found by ωB97M-V, though it may start from a minimum beside that path, and every method's highest free energy is on that same path, which needn't be the lowest by the other methods. These calculations missed their check against measurements. ωB97M-V's barriers are 13 kJ/mol (17%) off on average for molecules in water, and order 49 of 53 clearly different pairs rightly, but its differences are about as far off as the measured ones are large. Against films' etch rates it's 27 kJ/mol (30%) off for Si, Ge and their compounds, and 44 (54%) too low for metals' oxides. It orders only 24 of 35 clear pairs of films rightly, and wrongly makes nitride faster than silica in dilute HF, and Ge slower than Si in H₂O₂.", "A metal starts with at most four neighbours here, fewer than it has in many solids, and so may react far more easily than its film. Its levels include its uptake of water, which is taken to be fast, so they aren't like for like with a nonmetal's. It can take up only the case's own few waters, which it shares with any second metal, so it may still have too few.", "In our oxidations by peroxides, ωB97M-V is on average 14 kJ/mol (about 12% of the barrier) above CCSD(T) at 100 highest saddles whose O–O is over 1.7 Å, by up to 49, but on average level with it at 292 shorter ones. So a barrier with a long O–O is probably too high, and its choice between two mechanisms with unlike O–O lengths is unreliable.", "The products' complex is the lowest oxidised form that was found, which may lie further steps beyond the last saddle."], "members": [{"member": "In(OH)₂(H₂O)–PH₂", "note": "Oxidation in several steps. Its record lists a doubt.", "ωB97M-V": 117.6, "PBE0-D3(BJ)": 97.3, "r²SCAN-D4": 68.2, "LC-ωPBE-D3(BJ)": 135.7, "ωB97M-V in C-PCM": 121.8}, {"member": "In(OH)₂(H₂O)–AsH₂", "note": "Oxidation in several steps. Its record lists a doubt.", "ωB97M-V": 123.7, "PBE0-D3(BJ)": 103.5, "r²SCAN-D4": 72.5, "LC-ωPBE-D3(BJ)": 139.8, "ωB97M-V in C-PCM": 133.0}], "agreement": {"margin": 4.0, "all methods": {"on_each_member's_sign": {"agree": 2, "disagree": 0}, "on_each_pair's_order": {"agree": 1, "disagree": 0}}, "PBE0-D3(BJ) against ωB97M-V": {"on_each_member's_sign": {"agree": 2, "disagree": 0}, "on_each_pair's_order": {"agree": 1, "disagree": 0}, "mean_difference": -20.2, "mean_absolute_difference_as_percent_of_the_mean_size": 16.8, "mean_absolute_difference_in_changes_between_members_as_percent_of_their_mean_size": 1.6}, "r²SCAN-D4 against ωB97M-V": {"on_each_member's_sign": {"agree": 2, "disagree": 0}, "on_each_pair's_order": {"agree": 1, "disagree": 0}, "mean_difference": -50.3, "mean_absolute_difference_as_percent_of_the_mean_size": 41.7, "mean_absolute_difference_in_changes_between_members_as_percent_of_their_mean_size": 29.5}, "LC-ωPBE-D3(BJ) against ωB97M-V": {"on_each_member's_sign": {"agree": 2, "disagree": 0}, "on_each_pair's_order": {"agree": 1, "disagree": 0}, "mean_difference": 17.1, "mean_absolute_difference_as_percent_of_the_mean_size": 14.2, "mean_absolute_difference_in_changes_between_members_as_percent_of_their_mean_size": 32.8}, "ωB97M-V in C-PCM against ωB97M-V": {"on_each_member's_sign": {"agree": 2, "disagree": 0}, "on_each_pair's_order": {"agree": 1, "disagree": 0}, "mean_difference": 6.75, "mean_absolute_difference_as_percent_of_the_mean_size": 5.6, "mean_absolute_difference_in_changes_between_members_as_percent_of_their_mean_size": 83.6}}}, {"quantity": "the path's highest free energy above the separate reactants at 25 °C, in kJ/mol", "methods_and_checks": ["Each cluster is a free molecule, whose name gives the bond that breaks after a dash, or as atoms 1 and 2 of its SMILES, and one step's rate isn't a film's etch rate. The functionals' values are def2-TZVPD single points by PySCF 2.15.1, in SMD water unless another continuum is named, on B3LYP-D4's structures, which a learned potential proposed, and with B3LYP-D4's vibrations. Any CCSD(T) is Psi4 1.11's DLPNO, with MP2's correction to the basis limit and ωB97M-V's solvation. The separate reactants are the cluster alone, and the etchant with its waters, each at 1 mol/L but for water, which is pure. Every method's barrier is along the path whose top is the lowest found by ωB97M-V, though it may start from a minimum beside that path, and every method's highest free energy is on that same path, which needn't be the lowest by the other methods. These calculations missed their check against measurements. ωB97M-V's barriers are 13 kJ/mol (17%) off on average for molecules in water, and order 49 of 53 clearly different pairs rightly, but its differences are about as far off as the measured ones are large. Against films' etch rates it's 27 kJ/mol (30%) off for Si, Ge and their compounds, and 44 (54%) too low for metals' oxides. It orders only 24 of 35 clear pairs of films rightly, and wrongly makes nitride faster than silica in dilute HF, and Ge slower than Si in H₂O₂.", "A metal starts with at most four neighbours here, fewer than it has in many solids, and so may react far more easily than its film. Its levels include its uptake of water, which is taken to be fast, so they aren't like for like with a nonmetal's. It can take up only the case's own few waters, which it shares with any second metal, so it may still have too few.", "In our oxidations by peroxides, ωB97M-V is on average 14 kJ/mol (about 12% of the barrier) above CCSD(T) at 100 highest saddles whose O–O is over 1.7 Å, by up to 49, but on average level with it at 292 shorter ones. So a barrier with a long O–O is probably too high, and its choice between two mechanisms with unlike O–O lengths is unreliable.", "The products' complex is the lowest oxidised form that was found, which may lie further steps beyond the last saddle."], "members": [{"member": "In(OH)₂(H₂O)–PH₂", "ωB97M-V": 102.3, "PBE0-D3(BJ)": 78.5, "r²SCAN-D4": 40.3, "LC-ωPBE-D3(BJ)": 118.8, "ωB97M-V in C-PCM": 90.5}, {"member": "In(OH)₂(H₂O)–AsH₂", "ωB97M-V": 102.8, "PBE0-D3(BJ)": 78.7, "r²SCAN-D4": 39.0, "LC-ωPBE-D3(BJ)": 118.2, "ωB97M-V in C-PCM": 94.7}], "agreement": {"margin": 4.0, "all methods": {"on_each_member's_sign": {"agree": 2, "disagree": 0}, "on_each_pair's_order": {"agree": 0, "disagree": 0, "too_close_to_tell": 1}}, "PBE0-D3(BJ) against ωB97M-V": {"on_each_member's_sign": {"agree": 2, "disagree": 0}, "on_each_pair's_order": {"agree": 0, "disagree": 0, "too_close_to_tell": 1}, "mean_difference": -23.9, "mean_absolute_difference_as_percent_of_the_mean_size": 23.4, "mean_absolute_difference_in_changes_between_members_as_percent_of_their_mean_size": null}, "r²SCAN-D4 against ωB97M-V": {"on_each_member's_sign": {"agree": 2, "disagree": 0}, "on_each_pair's_order": {"agree": 0, "disagree": 0, "too_close_to_tell": 1}, "mean_difference": -62.9, "mean_absolute_difference_as_percent_of_the_mean_size": 61.3, "mean_absolute_difference_in_changes_between_members_as_percent_of_their_mean_size": null}, "LC-ωPBE-D3(BJ) against ωB97M-V": {"on_each_member's_sign": {"agree": 2, "disagree": 0}, "on_each_pair's_order": {"agree": 0, "disagree": 0, "too_close_to_tell": 1}, "mean_difference": 16.0, "mean_absolute_difference_as_percent_of_the_mean_size": 15.6, "mean_absolute_difference_in_changes_between_members_as_percent_of_their_mean_size": null}, "ωB97M-V in C-PCM against ωB97M-V": {"on_each_member's_sign": {"agree": 2, "disagree": 0}, "on_each_pair's_order": {"agree": 0, "disagree": 0, "too_close_to_tell": 1}, "mean_difference": -9.95, "mean_absolute_difference_as_percent_of_the_mean_size": 9.7, "mean_absolute_difference_in_changes_between_members_as_percent_of_their_mean_size": null}}}, {"quantity": "the free energy of the whole reaction with the neutral reagent, between separate molecules with no explicit water at 25 °C, in kJ/mol", "methods_and_checks": ["Each cluster is a free molecule, whose name gives the bond that breaks after a dash, or as atoms 1 and 2 of its SMILES, and one step's rate isn't a film's etch rate. The functionals' values are def2-TZVPD single points by PySCF 2.15.1, in SMD water unless another continuum is named, on B3LYP-D4's structures, which a learned potential proposed, and with B3LYP-D4's vibrations. Any CCSD(T) is Psi4 1.11's DLPNO, with MP2's correction to the basis limit and ωB97M-V's solvation. The separate reactants are the cluster alone, and the etchant with its waters, each at 1 mol/L but for water, which is pure.", "Against eight measured equilibria, ωB97M-V's net reactions are 28 kJ/mol (109%) too favourable for the four in which HF replaces a borate's OH, and 6 (47%) off on average for the rest."], "members": [{"member": "In(OH)₂(H₂O)–PH₂", "ωB97M-V": -296.6, "PBE0-D3(BJ)": -282.3, "r²SCAN-D4": -287.9, "LC-ωPBE-D3(BJ)": -300.1, "CCSD(T)": -305.8, "ωB97M-V in C-PCM": -290.0}, {"member": "In(OH)₂(H₂O)–AsH₂", "note": "The form of [OH][In]([OH])(<-[OH2])[O][AsH2] that is used has OH(As)(In) and OH(In) in place of the named form's O(As)(In) and OH₂(In), since none was found that is clearly lower by ωB97M-V.", "ωB97M-V": -264.9, "PBE0-D3(BJ)": -246.2, "r²SCAN-D4": -252.5, "LC-ωPBE-D3(BJ)": -268.7, "CCSD(T)": -273.3, "ωB97M-V in C-PCM": -247.3}], "agreement": {"margin": 4.0, "all methods": {"on_each_member's_sign": {"agree": 2, "disagree": 0}, "on_each_pair's_order": {"agree": 1, "disagree": 0}}, "PBE0-D3(BJ) against ωB97M-V": {"on_each_member's_sign": {"agree": 2, "disagree": 0}, "on_each_pair's_order": {"agree": 1, "disagree": 0}, "mean_difference": 16.5, "mean_absolute_difference_as_percent_of_the_mean_size": 5.9, "mean_absolute_difference_in_changes_between_members_as_percent_of_their_mean_size": 13.9}, "r²SCAN-D4 against ωB97M-V": {"on_each_member's_sign": {"agree": 2, "disagree": 0}, "on_each_pair's_order": {"agree": 1, "disagree": 0}, "mean_difference": 10.6, "mean_absolute_difference_as_percent_of_the_mean_size": 3.8, "mean_absolute_difference_in_changes_between_members_as_percent_of_their_mean_size": 11.7}, "LC-ωPBE-D3(BJ) against ωB97M-V": {"on_each_member's_sign": {"agree": 2, "disagree": 0}, "on_each_pair's_order": {"agree": 1, "disagree": 0}, "mean_difference": -3.65, "mean_absolute_difference_as_percent_of_the_mean_size": 1.3, "mean_absolute_difference_in_changes_between_members_as_percent_of_their_mean_size": 0.9}, "CCSD(T) against ωB97M-V": {"on_each_member's_sign": {"agree": 2, "disagree": 0}, "on_each_pair's_order": {"agree": 1, "disagree": 0}, "mean_difference": -8.8, "mean_absolute_difference_as_percent_of_the_mean_size": 3.1, "mean_absolute_difference_in_changes_between_members_as_percent_of_their_mean_size": 2.5}, "ωB97M-V in C-PCM against ωB97M-V": {"on_each_member's_sign": {"agree": 2, "disagree": 0}, "on_each_pair's_order": {"agree": 1, "disagree": 0}, "mean_difference": 12.1, "mean_absolute_difference_as_percent_of_the_mean_size": 4.3, "mean_absolute_difference_in_changes_between_members_as_percent_of_their_mean_size": 34.7}}}]}